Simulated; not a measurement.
{"formula": "V13W3", "space_group": "Amm2", "property": "relaxed structure and formation energy", "method": {"name": "r²SCAN", "program": "dft", "known_error": "On alloys and other crystals with few anions or none in our tests, it missed measured formation enthalpies by 0.05 eV per atom and volumes by 1.5% on average. Its competing phases and elements may have used any of our builds. Put on one zero, their energies agreed within 0.13 meV per atom in nine of ten, but about one magnetic run in fifty ended in another state."}, "notes": ["A learned potential took the relaxation's first steps, and DFT finished it. No distortion of lower symmetry was looked for, except any that an order of spins or orbitals brings, so the crystal may be unstable against one.", "The values with spin–orbit coupling rest on a further run, with no atom moved. All the others leave it out.", "The hull is built from a list of measured and predicted phases of these elements, in the same method. Most of those were relaxed by a learned potential and then loosely by DFT, which in a few left the potential's cell as it was.", "In our tests the cohesive energies of 22 transition metals missed by 0.4 eV per atom on average, and a compound carries its elements' errors in proportion.", "The states at the Fermi level are averaged over about 0.1 eV.", "A label such as V1 counts that element's sites, in the structure's order.", "The formation energy is relative to bcc V and bcc W.", "Our list of phases has no other structure of this formula, so none was compared."], "values": {"formation_energy_eV_per_atom": -0.024, "energy_above_hull_meV_per_atom": 15, "cohesive_energy_eV_per_atom": 5.31, "band_gap_eV": 0.0, "states_at_fermi_level_per_eV_per_atom": 1.41, "unenhanced_sommerfeld_coefficient_mJ_per_K2_per_mol_of_atoms": 3.33, "density_g_per_cm3": 9.16, "volume_Å3_per_atom": 13.76, "magnetic_order": "none", "formation_energy_with_spin_orbit_eV_per_atom": -0.021, "band_gap_with_spin_orbit_eV": 0.0, "states_at_fermi_level_with_spin_orbit_per_eV_per_atom": 1.41, "dimensions_of_bonding": 3, "is_polar": true, "nearest_neighbours_Å": {"V–V": 2.58, "V–W": 2.61}, "neighbours": {"V1 and V6": "10 V (6 at 2.59 to 2.64 and 4 at 2.98 to 3.05 Å) and 4 W (2 at 2.62 to 2.66 and 2 at 2.98 to 3.05 Å)", "V2, V3 and V5": "12 V (6 at 2.58 to 2.62 and 6 at 2.98 to 3.05 Å) and 2 W at 2.61 to 2.64 Å", "V4": "13 V (7 at 2.58 to 2.61 and 6 at 3.00 to 3.04 Å) and 1 W at 2.62 Å", "V7": "11 V (7 at 2.59 to 2.64 and 4 at 3.00 to 3.04 Å) and 3 W (1 at 2.61, 1 at 3.00 and 1 at 3.03 Å)", "W1": "12 V (6 at 2.61 to 2.62 and 6 at 2.98 to 3.05 Å) and 2 W at 2.68 Å", "W2": "11 V (7 at 2.61 to 2.66 and 4 at 3.00 to 3.03 Å) and 3 W (1 at 2.68, 1 at 3.01 and 1 at 3.04 Å)"}, "lowest_mixture_of_other_formulas": [{"formula": "V9W", "space_group": "P2_1/m", "share_of_atoms": 0.625, "formation_energy_eV_per_atom": -0.027, "structure_is_by_analogy": true}, {"formula": "V2W", "space_group": "P-3m1", "share_of_atoms": 0.375, "formation_energy_eV_per_atom": -0.06, "structure_is_from": "Alexandria"}], "energy_above_that_mixture_meV_per_atom": 15}, "structure": {"cell": {"a": 6.049, "b": 8.474, "c": 8.589}, "sites": [["V", "2a", 0, 0, 0], ["V", "2a", 0, 0, 0.4932], ["V", "2b", 0.5, 0, 0.4942], ["V", "4c", 0.2485, 0, 0.2491], ["V", "4d", 0, 0.248, 0.2467], ["V", "4e", 0.5, 0.2479, 0.2477], ["V", "8f", 0.2484, 0.2492, 0.4969], ["W", "2b", 0.5, 0, 0.0014], ["W", "4c", 0.2484, 0, 0.7448]], "relaxed_in": "r²SCAN", "before_relaxation": {"source": "a calculated one from the Alexandria database", "space_group": "Amm2", "cell": {"a": 6.082, "b": 8.543, "c": 8.619}, "sites": [["V", "2a", 0, 0, 0], ["V", "2a", 0, 0, 0.4931], ["V", "2b", 0.5, 0, 0.4942], ["V", "4c", 0.2483, 0, 0.2491], ["V", "4d", 0, 0.2475, 0.2467], ["V", "4e", 0.5, 0.2474, 0.2478], ["V", "8f", 0.2483, 0.2489, 0.4969], ["W", "2b", 0.5, 0, 0.0013], ["W", "4c", 0.2483, 0, 0.7448]]}}, "notes_on_the_results": {"notes": ["The relaxed crystal is itself among the listed phases, one from Alexandria.", "Weak moments appear on a coarse mesh of k-points, but not on the finest."]}, "run_times": {"relaxation_and_ground_state": ["The learned potential PET-OMat, first guess at the structure, which DFT may not use (16 atoms): 9 s on 4 vCPUs (Intel Xeon).", "r²SCAN single point, 2 runs (16 atoms): 19 s (144 k-points, light settings) and 33 s (48 k-points, spin-polarised) on 4 vCPUs (AMD EPYC).", "r²SCAN single point, 20 runs (16 atoms): from 13 s (144 k-points, spin-polarised, light settings) to 98 s (384 k-points, spin-polarised) on 16 vCPUs, summing to 10 min.", "r²SCAN relaxation, 3 runs (16 atoms, 5 steps): from 34 s (384 k-points) to 77 s (180 k-points, spin-polarised) on 16 vCPUs (AMD EPYC), summing to 2.8 min.", "r²SCAN single point with band energies (16 atoms, 200 k-points, bands at 180 k-points): 28 s on 16 vCPUs (AMD EPYC).", "r²SCAN single point with density of states (16 atoms, 108 k-points, 864-point k-mesh for the density of states): 23 s on 16 vCPUs (AMD EPYC).", "r²SCAN+SOC single point with density of states (16 atoms, 108 k-points, 864-point k-mesh for the density of states): 94 s on 16 vCPUs (AMD EPYC).", "Together these used 4.1 vCPU-hours."]}}